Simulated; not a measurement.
{"formula": "NiThI", "space_group": "C2/m", "property": "optical response and colour of a metal", "method": {"name": "r²SCAN+rVV10", "program": "dft", "known_error": "In our tests on 21 metals, its reflectance near 633 nm missed the measured one by 4 percentage points in the median, but by 19 to 28 in copper, TiN and AuAl₂, and in an earlier test by 38 in VN."}, "notes": ["The spectrum is that of independent particles, without local fields or spin–orbit coupling. The free electrons' damping isn't calculated, but taken as 0.1 eV. The transitions between bands are smeared by 0.1 eV, and their lifetimes, which would smooth peaks and dips, are left out.", "A reflectance is a flat surface's at normal incidence, and the colour is that of its mirror reflection in daylight. They and ε are means over polarisations. The film is free-standing and has that mean ε, and the sunlight is AM1.5G. The sphere is far smaller than the wavelength, and a value for a range is a mean over photon energy. The dip is the lowest clear local minimum from 390 to 750 nm, and its place is only rough.", "Local fields would change ε most for light polarised perpendicular to its layers.", "The lowest plasmon is taken as the first energy at which ε₁ rises through zero with an ε₂ under 2, or under 5 if that zero is sharp. The strongest peak of energy loss can lie far higher. Over 8 eV ε₁ often grazes zero, so the plasmon can be many eV wide, and another zero could have counted. Its energy hasn't been tested against measurement."], "structure": {"cell": {"a": 7.087, "b": 4.172, "c": 11.719, "beta": 98.51}, "sites": [["Ni", "4i", 0.1662, 0, 0.4973], ["Th", "4i", 0.4201, 0, 0.3492], ["I", "4i", 0.293, 0, 0.8515]], "relaxed_in": "r²SCAN+rVV10", "starting_structure": "a calculated one from the Alexandria database"}, "values": {"unscreened_plasma_energy_of_free_electrons_eV": 1.74, "least_unscreened_plasma_energy_over_polarisations_eV": 0.27, "polarisation_of_plasmon_and_onset": "in the direction in which the crystal conducts best", "lowest_plasmon_eV": 14.91, "interband_onset_eV": null, "reflectance_percent": {"450 nm": 32, "550 nm": 35, "633 nm": 31, "650 nm": 30}, "permittivity_at_633_nm": {"ε1": 8.2, "ε2": 6.7}, "dip_in_reflectance": {"wavelength_nm": 720, "reflectance_percent": 29}, "interband_ε2": {"0.5 eV": 17, "0.75 eV": 17, "1 eV": 13, "1.25 eV": 7.9, "1.5 eV": 6.4, "2 eV": 6.9, "3 eV": 9.3, "5 eV": 7.1}, "colour_CIELAB": {"L*": 65, "a*": -4, "b*": 1, "C*": 4}, "sunlight_absorbed_by_an_opaque_piece_percent": 64, "daylight_through_a_10_nm_film_percent": 46, "width_of_hyperbolic_range_eV": 0.0, "absorption_of_a_small_sphere_in_water_um2_per_um3": {"400 to 700 nm": 12, "700 to 1350 nm": 8.1}, "mean_interband_ε2_from_800_to_2500_nm": 12}, "ground_state": {"method": "r²SCAN+rVV10", "program": "dft", "energy_above_hull_meV_per_atom": 7, "magnetic_order": "none"}, "notes_on_the_results": {"notes": ["The free electrons' plasma energy is 1.74 eV (2.4 along b, 1.8 along a and 0.3 perpendicular to the ab plane). The plasmon is given for light polarised in the direction in which the crystal conducts best. That polarisation's ε₁ first rises through zero at 1.33 eV, but with an ε₂ of 5.5 that is too damped to count as a plasmon. The lowest zero that is sharp, or has little loss, is the plasmon at 14.91 eV.", "Up to 8 eV, the mean ε₂ of the transitions between bands has a local peak of 9.3 at 3.0 eV. For light polarised in the direction in which the crystal conducts best, the ε₂ of the transitions between bands is already over 1 at 0.3 eV, the lowest energy that is looked at, so no onset is given. A clear window, in which it stays under 1 just above the plasmon, is looked for only where the plasmon lies under 5 eV.", "At 633 nm, depending on the polarisation, the reflectance runs from 25 to 34%, a contrast of 9 points.", "Between 0.5 and 5 eV, a small sphere of it in water absorbs with its most prominent peak at 1.34 eV, where its cross-section for each volume is 13 μm² per μm³ and ε is −2.4 + 7.6i for the polarisation that absorbs most. By 5 eV that cross-section has risen further, to 42. The sphere's plasmon needs ε₁ near −3.5 and a small ε₂.", "From 6.44 eV to 7.77 eV, ε₁ is negative for one polarisation and positive for another, and that is the widest of several such stretches. But to count as hyperbolic it has to be larger in size than ε₂ in both, and no such range is 0.05 eV wide. Within that stretch it comes nearest at 6.89 eV, where ε is −1.9 + 9.2i at 6° from c and 1.2 + 5.7i along b.", "The remaining notes are on the crystal's structure and ground state.", "The crystal lies 7 meV per atom above another structure of this formula, one from our own calculations in space group C2/m too but with its atoms arranged differently."]}, "run_times": {"this_property": ["r²SCAN+rVV10 single point with independent-particle optics (6 atoms, 363 k-points, 129 bands, k·p interpolation between the k-points): 4.1 min on 4 vCPUs (Intel Xeon)."]}}